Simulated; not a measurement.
{"formula": "Ag5CdCl12", "space_group": "P-1", "property": "magnetic ground state among collinear orders", "method": {"name": "r²SCAN+rVV10", "program": "dft", "known_error": "On insulators without a U in our tests, it told rightly whether a magnet has a net moment or is an antiferromagnet in 124 of 135, missed measured ordered moments by 0.4 μB on average, and gave an order to 9 of 22 that really have none. Its competing phases and elements may have used any of our builds. Put on one zero, their energies agreed within 0.13 meV per atom in nine of ten, but about one magnetic run in fifty ended in another state."}, "notes": ["The moments are spins alone, and a site's is that within a sphere whose radius is about 0.4 of its atom's shortest bond.", "A label such as Ag1 counts that element's sites, in the structure's order.", "Without a U, the gap in r²SCAN+rVV10 of a compound with moments on an open d shell can be several times too narrow."], "caution": "Some of these results are doubtful; see the notes after them.", "structure": {"cell": {"a": 6.458, "b": 6.444, "c": 11.622, "alpha": 85.48, "beta": 101.15, "gamma": 113.9}, "sites": [["Ag", "1a", 0, 0, 0], ["Ag", "2i", 0.1668, 0.3333, 0.5], ["Ag", "2i", 0.3331, 0.6683, 0.002], ["Cd", "1f", 0.5, 0, 0.5], ["Cl", "2i", 0.0031, 0.7105, 0.8736], ["Cl", "2i", 0.1094, 0.6511, 0.3811], ["Cl", "2i", 0.2383, 0.0404, 0.6294], ["Cl", "2i", 0.3339, 0.9572, 0.1283], ["Cl", "2i", 0.3316, 0.3787, 0.8749], ["Cl", "2i", 0.4152, 0.3084, 0.3707]], "relaxed_in": "r²SCAN+rVV10", "starting_structure": "a calculated one from the Alexandria database"}, "values": {"magnetic_order": "antiferromagnetic", "kind_of_order_is_decided_in_this_method": true, "net_moment_μB_per_formula_unit": 0.0, "site_moments_μB": {"Ag1": [0.37, -0.37], "Ag2": [0.38, -0.38], "Ag3": [0.38, -0.38], "Cl1": [0.24, -0.24], "Cl2": [0.22, -0.22], "Cl3": [0.14, -0.14], "Cl4": [0.23, -0.23], "Cl6": [0.14, -0.14]}, "list_of_orders": [{"order": "the ground state's order (spins opposed in all of the Ag3–Ag3 pairs at 3.61 Å, half of the Ag1–Ag3 pairs at 3.95 Å, all of the Ag2–Ag3 pairs at 6.05 Å, none at 6.10 Å and all at 6.13 Å)", "energy_meV_per_magnetic_atom": -4.7}, {"order": "spins opposed in all of the Ag3–Ag3 pairs at 3.61 Å, half of the Ag1–Ag3 pairs at 3.95 Å, none of the Ag2–Ag3 pairs at 6.05 Å, all at 6.10 Å and all at 6.13 Å", "energy_meV_per_magnetic_atom": -4.4}, {"order": "spins opposed in none of the Ag3–Ag3 pairs at 3.61 Å, all of the Ag1–Ag3 pairs at 3.95 Å, all of the Ag2–Ag3 pairs at 6.05 Å, all at 6.10 Å and none at 6.13 Å", "energy_meV_per_magnetic_atom": -4.3}, {"order": "parallel spins", "energy_meV_per_magnetic_atom": 0}]}, "ground_state": {"method": "r²SCAN+rVV10", "program": "dft", "energy_above_hull_meV_per_atom": 16}, "notes_on_the_results": {"notes": ["By their coarse meshes of k-points, the list's energies can be several meV off.", "Spins are parallel out to 3.61 Å, and opposed in all of the Ag3–Ag3 pairs at 3.63 Å and in none at 3.93 Å.", "This is the lowest state found from 42 collinear starts. The list's distances and energies, per Ag, are from rougher runs with fewer k-points, on the structure relaxed from parallel spins. With the two compared states relaxed and with the full k-points, this state lies 5.4 meV per Ag below parallel spins. The list leaves out further states, from −4.3 up.", "By our own fit to the orders' energies, the couplings compete. So a non-collinear order, which this search leaves out, is likely to be lower."]}}